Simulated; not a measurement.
{"formula": "Cs2LiAsO4", "space_group": "Cmc2_1", "property": "relaxed structure and formation energy", "method": {"name": "r²SCAN", "program": "dft", "known_error": "On oxides and halides in our tests, it missed measured formation enthalpies by 0.07 eV per atom and volumes by 1% on average. Its competing phases and elements may have used one too. Put on one zero, their energies agreed within 0.13 meV per atom in nine of ten, but about one magnetic run in fifty ended in another state."}, "notes": ["A learned potential took the relaxation's first steps, and DFT finished it. No distortion of lower symmetry was looked for, except any that an order of spins or orbitals brings, so the crystal may be unstable against one.", "The hull is built from a list of measured and predicted phases of these elements, in the same method. Most of those were relaxed by a learned potential and then loosely by DFT, which in a few left the potential's cell as it was.", "A label such as Cs1 counts that element's sites, in the structure's order.", "The formation energy is relative to bcc Cs, bcc Li, black As (not its usual form) and O₂ molecules.", "Our list of phases has no other structure of this formula, so none was compared.", "The gap in r²SCAN is typically 20 to 30% too narrow, by our tests."], "values": {"formation_energy_eV_per_atom": -1.944, "energy_above_hull_meV_per_atom": 0, "cohesive_energy_eV_per_atom": 4.09, "band_gap_eV": 4.78, "gap_is_direct": true, "least_direct_gap_eV": 4.78, "density_g_per_cm3": 4.55, "volume_Å3_per_atom": 18.79, "magnetic_order": "none", "dimensions_of_bonding": 3, "is_polar": true, "nearest_neighbours_Å": {"As–O": 1.69, "Li–O": 1.92, "Cs–O": 3.05}, "neighbours": {"Cs1": "8 O at 3.05 to 3.59 Å and 1 Li at 3.42 Å [2 more O at 3.94 Å]", "Cs2": "10 O at 3.05 to 3.79 Å and 3 Li (1 at 3.20 and 2 at 3.75 Å) [2 more O at 4.48 Å]", "Li": "4 O (2 at 1.92, 1 at 2.05 and 1 at 2.07 Å) [LiO₄, with angles of 81, 112, 113 and 117°]", "As": "4 O (2 at 1.69 and 2 at 1.70 Å) [AsO₄ tetrahedron, angles 104 to 111°]", "O1 and O2": "1 As at 1.70 Å, 1 Li at 2.05 to 2.07 Å and 4 Cs at 3.05 to 3.17 Å", "O3": "1 As at 1.69 Å, 1 Li at 1.92 Å and 5 Cs at 3.19 to 3.79 Å"}, "shortest_distances_of_other_pairs_Å": {"Cs–As": 3.74, "Cs–Cs": 3.84}, "lowest_mixture_of_other_formulas": [{"formula": "Cs3AsO4", "space_group": "Pnma", "share_of_atoms": 0.667, "formation_energy_eV_per_atom": -1.858, "structure_is_from": "the Materials Project"}, {"formula": "Li3AsO4", "space_group": "Pmn2_1", "share_of_atoms": 0.333, "formation_energy_eV_per_atom": -2.087, "structure_is_from": "the Materials Project"}], "energy_above_that_mixture_meV_per_atom": -10}, "measured": ["Measured at an unlisted temperature: a = 5.964 Å, b = 12.234 Å and c = 8.197 Å (Schneidersmann and Hoppe, Zeitschrift für anorganische und allgemeine Chemie 610, 103, 1992; COD 1534653). The relaxed volume is 0.5% larger. In the measured cell, the relaxed fractional coordinates put every atom within 0.05 Å of its measured place.", "Measured: volume 18.69 Å³/atom (diffraction)."], "structure": {"cell": {"a": 5.979, "b": 12.261, "c": 8.201}, "sites": [["Cs", "4a", 0, 0.0664, 0], ["Cs", "4a", 0, 0.3953, 0.1466], ["Li", "4a", 0, 0.2067, 0.4165], ["As", "4a", 0, 0.3017, 0.7023], ["O", "4a", 0, 0.1658, 0.6586], ["O", "4a", 0, 0.3619, 0.5152], ["O", "8b", 0.2321, 0.3383, 0.8073]], "relaxed_in": "r²SCAN", "before_relaxation": {"source": "a measured one from the Crystallography Open Database", "space_group": "Cmc2_1", "cell": {"a": 5.964, "b": 12.234, "c": 8.197}, "sites": [["Cs", "4a", 0, 0.0643, 0], ["Cs", "4a", 0, 0.3953, 0.1516], ["Li", "4a", 0, 0.2068, 0.4177], ["As", "4a", 0, 0.3031, 0.7059], ["O", "4a", 0, 0.1687, 0.6652], ["O", "4a", 0, 0.3648, 0.5203], ["O", "8b", 0.2355, 0.3394, 0.8103]]}}, "notes_on_the_results": {"notes": ["Through its 4 O, Li shares an edge with 1 As, and corners with 2 As. Through its 4 O, As shares an edge with 1 Li, and corners with 2 Li. That count leaves out Cs.", "The relaxed crystal is itself among the listed phases, one from the Materials Project, and the Materials Project or the COD lists a sample in its space group.", "No moments survive from a start with parallel spins.", "The band gap is direct, at Γ. The valence bands are as high at a point near k = (0, 0.5, 0), to within 0.01 eV. Here k is in the reciprocal axes of the conventional cell."]}, "run_times": {"relaxation_and_ground_state": ["r²SCAN single point, 2 runs (16 atoms): 19 s (45 k-points, spin-polarised) and 21 s (160 k-points) on 4 vCPUs (AMD EPYC).", "r²SCAN relaxation (16 atoms, 45 k-points, 5 steps): 8 s on 16 vCPUs (AMD EPYC).", "r²SCAN single point with band energies (16 atoms, 45 k-points, bands at 45 k-points): 12 s on 16 vCPUs (AMD EPYC).", "r²SCAN single point with band energies (16 atoms, 45 k-points, bands at 11 k-points): 14 s on 4 vCPUs (AMD EPYC).", "Together these used 8.9 vCPU-minutes."]}}